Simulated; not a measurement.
{"title": "Selective deposition: binding and first reactions of RuCp₂ [bis(cyclopentadienyl)ruthenium] on Si(100)-(2×1), with one Cl on each dimer atom", "notation": "A star marks what is bound to the surface. Cp is cyclopentadienyl.", "series": [{"series": "Selective deposition: RuCp₂ [bis(cyclopentadienyl)ruthenium] on each surface", "what_changes": "the surface"}, {"series": "Selective deposition: each precursor on Si(100)-(2×1), with one Cl on each dimer atom", "what_changes": "the precursor"}], "method": {"slab": "The slab was cut from the bulk crystal, with 7 atomic layers and an H-capped back. The lowest 2 layers and their H are held. For this record DFT relaxed all but the 32 held atoms of the slab's 80 (Si₅₆H₁₆Cl₈), in a periodic cell of 10.87 by 10.87 Å at 90° (1.18 nm²) that is 32.5 Å high.", "dft": "Plane-wave PAW DFT, with a cutoff of 510 eV (around which the plane waves fade out), a 2×2 mesh of k-points shifted from Γ by 0.5 and 0.5 of a step, Gaussian smearing of 0.01 eV and a dipole correction. Each gas is one molecule in a box, at the same cutoff. Structures were converged on r²SCAN+rVV10's own forces, to 0.03 eV/Å unless a doubt says otherwise, by our optimiser, in which a learned potential only chooses the next point. Each energy is then a single point with a search for lower electronic states, magnetic ones included. The values in HSE06-D3(BJ), optB88-vdW and rev-vdW-DF2 are such single points on r²SCAN+rVV10's structures, and not those methods' own minima or saddles. ωB97M-V was run only where r²SCAN+rVV10 gives the slab a gap of over 1.2 eV in all the states concerned.", "search_for_poses": "Poses of the whole molecule were proposed by the learned potential PET-MAD-S 1.6.0 and another learned potential, from 240 starts and by brief heating. DFT relaxed 6 of the lowest. The bound state is the lowest that stayed whole, of those and of the reactions' own starts, and a lower one may exist.", "search_for_reactions": "The sorts of reaction were chosen by rule, from the molecule's groups and the face's sites. Each was searched with the potential PET-MAD (PET-MAD-S 1.6, learned from r²SCAN without spin), with D3(BJ) added, from many docked starts at a few sites of each kind and from the lowest poses, by climbing from half-made bonds and by driving them. A second search with a learned potential proposed further paths. DFT followed the likeliest paths of the likeliest sorts, going by their tops and by how firmly their products are held. A product is its own path's, and a lower one may lie at another site. A saddle has a negative curvature in DFT, and was followed down on both sides. No barrier was searched for between the gas, the bound state and a path's own start. A lower path, or another reaction altogether, may exist.", "warnings": "The optimiser's points go through the program's interface for dynamics, which can warn of a trajectory's energy whenever the search jumps to an unrelated structure. A real change of electronic state at a given structure shows against its single point, and is then listed as a doubt.", "states": "All of these are r²SCAN+rVV10's, unless a key names another method. An atom's number is its place in the cell, and a bonded neighbour is any atom within about 1.3 times the sum of the covalent radii, which at a saddle can be a mere contact. Energies count from the surface before the step, with any arriving gas far away. An imaginary wavenumber is from DFT's curvature along a direction that the optimiser's model gave, so its size is a lower limit. Bader's charges are left out where their basins were doubtful, and on a slab with covalent bonds between like atoms, where their signs can mislead. Löwdin's are on another scale, and are too positive by the electrons that their orbitals miss, as their mean shows. A slab's gap and edges are those of the whole thin slab at its k-points, surface states and underside included, so they aren't the material's own. Those points omit Γ, so they can overstate even the slab's gap, and serve only to compare states. Where a molecule has no bound empty level, its LUMO is a state of its box. The dipole is the whole cell's, and is positive where its positive end is on top. Lists of vibrations hold the other atoms still, and so can give a smaller imaginary one. Positions are those of the molecule and the atoms that hold it, with the vacuum along +z."}, "known_errors": ["This method's transition states missed our check against measurements: r²SCAN+rVV10 put 18 of 19, mostly of small molecules on silicon and metals, lower against the gas than experiments do, and was off by 0.38 eV on average (76% of their mean size, or 3.7 decades in a rate at 250 °C), and rev-vdW-DF2 by 0.30 eV (59%). A second check judged r²SCAN+rVV10's mean errors by pass marks that we fixed beforehand. Its measurements are mostly of small molecules, and its desorptions mostly of weakly bound ones, near 200 K. The 55 free-energy barriers to desorption from metals were 22% off, mostly too high, which passes, but is no better than guessing one value for all (rev-vdW-DF2 was 30% off, mostly too low, and misses). Without Au and Ag r²SCAN+rVV10's error is 32%, which would miss. The 31 on bare oxides and graphite were 18% off, which passes (rev-vdW-DF2 was 29% off, and misses). The 20 prefactors of desorption were 1.5 decades off, mostly too high, which only just passes, but is no better than guessing one value for all. The 16 free-energy barriers to a first reaction on metals were 26% off, mostly too low, which misses (rev-vdW-DF2 was 26% off, mostly too low, and misses). The 14 free-energy barriers to a layer's decomposition on metals were 51% off, mostly too high, which misses, and is no better than guessing one value for all (rev-vdW-DF2 was 50% off, and misses). The worst was four times too high, in a perfect layer that left its fragments no free site, and 3 more layers gave no value. The 10 chances that a precursor reacts at a collision were 4.2 decades off, too high in 8, which misses, and is no better than guessing one value for all (rev-vdW-DF2 was 4.0 decades off, too high in 8, and misses). About half of those references are our estimates from the dose that saturates a face, whereas the calculation is for its best site. The 12 chances that H₂ or CH₄ reacts at a collision with a metal were 1.6 decades off, too high in 12, which passes (rev-vdW-DF2 was 1.0 decades off, too high in 10, and passes). The 43 full layers' densities were 27% off, which misses. On metals the outcome was right for 42 of 43 molecules that react on heating, and 18 of 27 that leave whole, which misses. Another 5 of its slowest cases hadn't ended. No rate was checked for a precursor of Mo, Ru or Hf, on a native oxide, or for any precursor on a layer.", "In r²SCAN+rVV10, 39 bound states moved by 0.02 eV on average (1% of the binding), and by 0.2 eV at most. The tops of 34 fastest reactions moved by 0.11 eV (11% of the barrier): four were lower by 0.1 to 0.5 eV, and three were higher, the worst by 0.8 and 1.2 eV. Once a slower reaction's top fell by 0.5 eV, which made it the fastest. Both searches share their potentials and their rules for sites, so they can miss the same path.", "Outside the rates, energies are electronic ones, extrapolated to no smearing, with no zero-point, thermal or entropy terms and no spin–orbit coupling. They hold for this slab and coverage, and the slab's size wasn't varied for this case.", "The face is one ideal slab, without steps, defects or impurities other than any that its description names, and it carries one such molecule in each cell.", "These are calculated steps on ideal slabs, and no forecast of whether or where a film grows, even where the methods agree. A rule that we built on such steps called 22 of 50 published cases of selective deposition rightly (44%), where always saying “no selectivity” gets 25."], "binding": {"value": {"quantity": "adsorption energy, which is negative where it binds. With its sign turned it's the barrier to desorption, if none lies in the way of adsorption", "eV": {"r²SCAN+rVV10": -0.58, "HSE06-D3(BJ)": -0.57, "optB88-vdW": -0.68, "rev-vdW-DF2": -0.5}, "agreement": "The slab's 4 methods with dispersion agree on the sign, and span 0.18 eV, or 31% of r²SCAN+rVV10's value."}, "relaxed_poses_above_the_lowest_in_r²SCAN+rVV10_eV": "0.00, 0.06, 0.06, 0.10, 0.10, 0.12. These are the relaxations' own energies, before any search for a lower magnetic state.", "held_by": "no bond or hydrogen bond, going by distances", "shortest_distances_Å": {"its H to the face's Cl": 2.92}, "states": {"the surface alone": {"bonded_neighbours_Å": {"Cl78": "Si54 2.06"}, "loewdin_charges_e": {"Cl78": -0.2, "mean of all atoms": 0.04}, "gap_eV": {"r²SCAN+rVV10": 1.5, "HSE06-D3(BJ)": 1.95}, "band_edges_from_the_vacuum_eV": {"r²SCAN+rVV10": {"highest_filled": -6.22, "lowest_empty": -4.71}, "HSE06-D3(BJ)": {"highest_filled": -6.55, "lowest_empty": -4.6}}, "dipole_e_Å": -0.66}, "the free molecule": {"bonded_neighbours_Å": {"Ru81": "10 C at 2.18 to 2.18", "H87": "C82 1.08", "H98": "C93 1.08"}, "loewdin_charges_e": {"Ru81": 0.64, "H87": 0.22, "H98": 0.22, "mean of all atoms": 0.04}, "homo_lumo_gap_eV": {"r²SCAN+rVV10": 4.29, "HSE06-D3(BJ)": 5.16}}, "the bound molecule": {"bonded_neighbours_Å": {"Cl78": "Si54 2.06", "Ru81": "10 C at 2.18 to 2.18", "H87": "C82 1.08", "H98": "C93 1.08"}, "loewdin_charges_e": {"Cl78": -0.18, "Ru81": 0.65, "H87": 0.2, "H98": 0.2, "mean of all atoms": 0.04}, "gap_eV": {"r²SCAN+rVV10": 0.31, "HSE06-D3(BJ)": 1.14}, "dipole_e_Å": -0.51}}, "vibrations": {"method": "r²SCAN+rVV10, harmonic, with imaginary wavenumbers written as negative", "moving_atoms": "C10H10Ru", "zero_point_energy_less_the_reactants_eV": 0.03, "wavenumbers_per_cm": [3246, 3246, 3232, 3231, 3223, 3223, 3213, 3213, 3210, 3209, 1433, 1433, 1432, 1432, 1384, 1384, 1364, 1363, 1272, 1272, 1122, 1119, 1072, 1070, 1064, 1060, 1020, 1016, 1009, 1005, 905, 899, 894, 888, 855, 849, 849, 848, 828, 824, 822, 819, 812, 810, 607, 605, 599, 598, 455, 453, 392, 391, 382, 331, 161, 151, 85, 74, 63, 35, 33, 22, 16]}, "positions_Å": "Si54 -0.51 8.66 14.94; Cl78 -0.02 8.17 16.88; Ru81 1.37 6.79 20.29; C82 2.65 8.09 19.10; C83 3.47 7.26 19.93; C84 3.14 7.55 21.29; C85 2.13 8.56 21.30; C86 1.83 8.89 19.95; H87 2.67 8.11 18.02; H88 4.20 6.54 19.59; H89 3.59 7.08 22.16; H90 1.68 8.99 22.18; H91 1.11 9.62 19.62; C92 0.89 4.69 19.93; C93 0.07 5.50 19.10; C94 -0.74 6.33 19.94; C95 -0.41 6.02 21.30; C96 0.60 5.01 21.29; H97 1.61 3.95 19.59; H98 0.05 5.48 18.02; H99 -1.47 7.05 19.61; H100 -0.84 6.48 22.17; H101 1.06 4.57 22.16"}, "reactions": [{"sort": "scission of its Ru–C₅H₅ bond", "equation": "RuCp₂ → Ru(C₅H₅)* + C₅H₅*, opening one of the face's Si–Si bonds (path 1 of 2)", "reacting_bonds": {"where_the_path's_search_began": "with the molecule's Ru brought to a Si atom bonded to one Cl and three Si, and its C to a Si atom bonded to one Cl and three Si, across the bond between those", "bonds_to_form": ["Ru81–Si49", "C83–Si52"], "bonds_to_break": ["Ru81–C82", "Ru81–C83", "Ru81–C84", "Ru81–C85", "Ru81–C86", "Si49–Si52"]}, "outcome": "6 saddles were found on the path.", "doubts": ["Some of these results are doubtful; see the notes after them."], "values": [{"quantity": "barrier, from the bound molecule to the highest saddle", "eV": {"r²SCAN+rVV10": 4.54, "HSE06-D3(BJ)": 4.67, "optB88-vdW": 4.23, "rev-vdW-DF2": 4.26}, "agreement": "The slab's 4 methods with dispersion span 0.44 eV, or 10% of r²SCAN+rVV10's value."}, {"quantity": "energy of the highest saddle, from the reactants apart", "eV": {"r²SCAN+rVV10": 3.97, "HSE06-D3(BJ)": 4.09, "optB88-vdW": 3.55, "rev-vdW-DF2": 3.76}, "agreement": "The slab's 4 methods with dispersion agree on the sign, and span 0.54 eV, or 14% of r²SCAN+rVV10's value."}, {"quantity": "reaction energy with all the products on the surface, from the reactants apart", "eV": {"r²SCAN+rVV10": 2.4, "HSE06-D3(BJ)": 2.44, "optB88-vdW": 2.1, "rev-vdW-DF2": 2.22}, "agreement": "The slab's 4 methods with dispersion agree on the sign, and span 0.34 eV, or 14% of r²SCAN+rVV10's value."}], "notes": ["Where two minima follow each other on the path, the saddle between them wasn't located. They can differ in conformation or in bonding.", "HSE06-D3(BJ)'s values are less sure, since the program warned of saddle 6 (dispersion reference change)."], "states": [{"state": "the path's start", "is": "a minimum", "energy_eV": -0.47, "lengths_Å": {"Ru81–Si49": 5.92, "C83–Si52": 5.34, "Ru81–C82": 2.18, "Ru81–C83": 2.18, "Ru81–C84": 2.18, "Ru81–C85": 2.18, "Ru81–C86": 2.18, "Si49–Si52": 2.42}, "bonded_neighbours_Å": {"Si49": "Cl73 2.06, Si41 2.36, Si48 2.36, Si52 2.42", "Si52": "Cl76 2.06, Si43 2.35, Si44 2.35, Si49 2.42", "Ru81": "10 C at 2.18 to 2.18", "C82": "H87 1.08, C83 1.43, C86 1.43, Ru81 2.18", "C83": "H88 1.08, C84 1.43, C82 1.43, Ru81 2.18", "C84": "H89 1.08, C85 1.43, C83 1.43, Ru81 2.18", "C85": "H90 1.08, C84 1.43, C86 1.43, Ru81 2.18", "C86": "H91 1.08, C82 1.43, C85 1.43, Ru81 2.18"}, "loewdin_charges_e": {"Si49": 0.37, "Si52": 0.36, "Ru81": 0.65, "C82": -0.19, "C83": -0.2, "C84": -0.19, "C85": -0.19, "C86": -0.19, "mean of all atoms": 0.04}, "gap_eV": {"r²SCAN+rVV10": 0.19, "HSE06-D3(BJ)": 1.02}, "dipole_e_Å": -0.57}, {"state": "saddle 1", "is": "a saddle", "energy_eV": 1.92, "lengths_Å": {"Ru81–Si49": 5.32, "C83–Si52": 5.13, "Ru81–C82": 2.14, "Ru81–C83": 2.17, "Ru81–C84": 2.16, "Ru81–C85": 2.1, "Ru81–C86": 2.08, "Si49–Si52": 2.41}, "angles_deg": {"C82–Ru81–Si49": 140, "C83–Ru81–Si49": 104, "C84–Ru81–Si49": 92, "C85–Ru81–Si49": 116, "C86–Ru81–Si49": 156, "Si52–Si49–Ru81": 62, "Ru81–C83–Si52": 67, "Si49–Si52–C83": 105}, "imaginary_wavenumber_per_cm": 76, "bonded_neighbours_Å": {"Si49": "Cl73 2.07, Si48 2.35, Si41 2.35, Si52 2.41", "Si52": "Cl76 2.12, Si44 2.35, Si43 2.35, Si49 2.41", "Ru81": "8 C at 2.08 to 2.39, Cl76 2.79", "C82": "H87 1.08, C83 1.42, C86 1.44, Ru81 2.14", "C83": "H88 1.08, C82 1.42, C84 1.44, Ru81 2.17", "C84": "H89 1.08, C85 1.42, C83 1.44, Ru81 2.16", "C85": "H90 1.08, C84 1.42, C86 1.44, Ru81 2.10", "C86": "H91 1.08, C82 1.44, C85 1.44, Ru81 2.08"}, "loewdin_charges_e": {"Si49": 0.37, "Si52": 0.31, "Ru81": 0.69, "C82": -0.16, "C83": -0.14, "C84": -0.18, "C85": -0.13, "C86": -0.14, "mean of all atoms": 0.04}, "gap_eV": {"r²SCAN+rVV10": 0.08, "HSE06-D3(BJ)": 0.26}, "dipole_e_Å": -0.23, "other_bonds_since_the_reactants": "Cl76–Ru81 formed, and Ru81–C93 and Ru81–C94 parted"}, {"state": "intermediate 1", "is": "a minimum", "energy_eV": 1.9, "lengths_Å": {"Ru81–Si49": 5.1, "C83–Si52": 5.13, "Ru81–C82": 2.14, "Ru81–C83": 2.19, "Ru81–C84": 2.19, "Ru81–C85": 2.12, "Ru81–C86": 2.1, "Si49–Si52": 2.41}, "other_bonds_since_the_reactants": "Cl76–Ru81 formed, and Ru81–C93 and Ru81–C94 parted"}, {"state": "intermediate 2", "is": "a minimum", "energy_eV": 1.9, "lengths_Å": {"Ru81–Si49": 4.74, "C83–Si52": 5.32, "Ru81–C82": 2.11, "Ru81–C83": 2.18, "Ru81–C84": 2.18, "Ru81–C85": 2.11, "Ru81–C86": 2.1, "Si49–Si52": 2.41}, "other_bonds_since_the_reactants": "Cl76–Ru81 formed, and Ru81–C93, Ru81–C94 and Ru81–C95 parted"}, {"state": "saddle 2", "is": "a saddle", "energy_eV": 2.42, "lengths_Å": {"Ru81–Si49": 4.16, "C83–Si52": 4.31, "Ru81–C82": 2.13, "Ru81–C83": 2.2, "Ru81–C84": 2.2, "Ru81–C85": 2.13, "Ru81–C86": 2.11, "Si49–Si52": 2.47}, "angles_deg": {"C82–Ru81–Si49": 148, "C83–Ru81–Si49": 115, "C84–Ru81–Si49": 84, "C85–Ru81–Si49": 88, "C86–Ru81–Si49": 125, "Si52–Si49–Ru81": 49, "Ru81–C83–Si52": 45, "Si49–Si52–C83": 105}, "imaginary_wavenumber_per_cm": 49, "bonded_neighbours_Å": {"Si49": "Cl73 2.06, Si48 2.36, Si41 2.36, Si52 2.47", "Si52": "Cl76 2.18, Si43 2.40, Si44 2.40, Si49 2.47", "Ru81": "C86 2.11, C82 2.13, C85 2.13, C84 2.20, C96 2.20, C83 2.20, C92 2.30, Cl76 2.47", "C82": "H87 1.08, C83 1.43, C86 1.44, Ru81 2.13", "C83": "H88 1.08, C84 1.42, C82 1.43, Ru81 2.20", "C84": "H89 1.07, C83 1.42, C85 1.43, Ru81 2.20", "C85": "H90 1.08, C86 1.43, C84 1.43, Ru81 2.13", "C86": "H91 1.08, C85 1.43, C82 1.44, Ru81 2.11"}, "loewdin_charges_e": {"Si49": 0.36, "Si52": 0.23, "Ru81": 0.65, "C82": -0.14, "C83": -0.16, "C84": -0.17, "C85": -0.14, "C86": -0.15, "mean of all atoms": 0.04}, "gap_eV": {"r²SCAN+rVV10": 0.62, "HSE06-D3(BJ)": 0.96}, "dipole_e_Å": -0.15, "other_bonds_since_the_reactants": "Cl76–Ru81 formed, and Ru81–C93, Ru81–C94 and Ru81–C95 parted"}, {"state": "intermediate 3", "is": "a minimum", "energy_eV": 1.81, "lengths_Å": {"Ru81–Si49": 4.1, "C83–Si52": 3.1, "Ru81–C82": 2.18, "Ru81–C83": 2.14, "Ru81–C84": 2.14, "Ru81–C85": 2.25, "Ru81–C86": 2.27, "Si49–Si52": 2.44}, "other_bonds_since_the_reactants": "Si52–Ru81 and Cl76–Ru81 formed, and Si52–Cl76, Ru81–C93, Ru81–C94 and Ru81–C95 parted"}, {"state": "saddle 3", "is": "a saddle", "energy_eV": 2.47, "lengths_Å": {"Ru81–Si49": 3.93, "C83–Si52": 3.09, "Ru81–C82": 2.12, "Ru81–C83": 2.15, "Ru81–C84": 2.16, "Ru81–C85": 2.22, "Ru81–C86": 2.18, "Si49–Si52": 2.44}, "angles_deg": {"C82–Ru81–Si49": 136, "C83–Ru81–Si49": 99, "C84–Ru81–Si49": 72, "C85–Ru81–Si49": 86, "C86–Ru81–Si49": 124, "Si52–Si49–Ru81": 37, "Ru81–C83–Si52": 53, "Si49–Si52–C83": 119}, "imaginary_wavenumber_per_cm": 152, "bonded_neighbours_Å": {"Si49": "Cl73 2.08, Si48 2.36, Si41 2.36, Si52 2.44", "Si52": "Si44 2.37, Si43 2.40, Si49 2.44, Ru81 2.47", "Ru81": "C82 2.12, C83 2.15, C84 2.16, C86 2.18, C96 2.19, C85 2.22, Cl76 2.40, Si52 2.47", "C82": "H87 1.08, C83 1.43, C86 1.44, Ru81 2.12", "C83": "H88 1.08, C82 1.43, C84 1.44, Ru81 2.15", "C84": "H89 1.08, C85 1.42, C83 1.44, Ru81 2.16", "C85": "H90 1.08, C86 1.41, C84 1.42, Ru81 2.22", "C86": "H91 1.08, C85 1.41, C82 1.44, Ru81 2.18"}, "loewdin_charges_e": {"Si49": 0.35, "Si52": 0.07, "Ru81": 0.75, "C82": -0.11, "C83": -0.15, "C84": -0.11, "C85": -0.14, "C86": -0.1, "mean of all atoms": 0.04}, "gap_eV": {"r²SCAN+rVV10": 0.67, "HSE06-D3(BJ)": 1.36}, "dipole_e_Å": -0.05, "other_bonds_since_the_reactants": "Cl76–Ru81 formed, and Si52–Cl76, Ru81–C92, Ru81–C93, Ru81–C94 and Ru81–C95 parted"}, {"state": "intermediate 4", "is": "a minimum", "energy_eV": 2.36, "lengths_Å": {"Ru81–Si49": 3.92, "C83–Si52": 3.18, "Ru81–C82": 2.13, "Ru81–C83": 2.11, "Ru81–C84": 2.15, "Ru81–C85": 2.22, "Ru81–C86": 2.23, "Si49–Si52": 2.43}, "other_bonds_since_the_reactants": "Si52–Ru81 and Cl76–Ru81 formed, and Si52–Cl76, Ru81–C92, Ru81–C93, Ru81–C94 and Ru81–C95 parted"}, {"state": "saddle 4", "is": "a saddle", "energy_eV": 2.63, "lengths_Å": {"Ru81–Si49": 3.23, "C83–Si52": 3.43, "Ru81–C82": 2.14, "Ru81–C83": 2.14, "Ru81–C84": 2.18, "Ru81–C85": 2.23, "Ru81–C86": 2.25, "Si49–Si52": 2.6}, "angles_deg": {"C82–Ru81–Si49": 157, "C83–Ru81–Si49": 124, "C84–Ru81–Si49": 93, "C85–Ru81–Si49": 97, "C86–Ru81–Si49": 129, "Si52–Si49–Ru81": 46, "Ru81–C83–Si52": 43, "Si49–Si52–C83": 103}, "imaginary_wavenumber_per_cm": 51, "bonded_neighbours_Å": {"Si49": "Cl73 2.09, Si41 2.37, Si48 2.38, Si52 2.60", "Si52": "Ru81 2.35, Si44 2.39, Si43 2.41, Si49 2.60, Cl76 2.40", "Ru81": "C83 2.14, C82 2.14, C84 2.18, C96 2.20, C85 2.23, C86 2.25, Si52 2.35, Cl76 2.44", "C82": "H87 1.08, C86 1.42, C83 1.44, Ru81 2.14", "C83": "H88 1.08, C84 1.42, C82 1.44, Ru81 2.14", "C84": "H89 1.07, C83 1.42, C85 1.43, Ru81 2.18", "C85": "H90 1.08, C86 1.41, C84 1.43, Ru81 2.23", "C86": "H91 1.08, C85 1.41, C82 1.42, Ru81 2.25"}, "loewdin_charges_e": {"Si49": 0.3, "Si52": 0.18, "Ru81": 0.69, "C82": -0.13, "C83": -0.15, "C84": -0.15, "C85": -0.14, "C86": -0.1, "mean of all atoms": 0.04}, "gap_eV": {"r²SCAN+rVV10": 1.01, "HSE06-D3(BJ)": 1.58}, "dipole_e_Å": -0.15, "other_bonds_since_the_reactants": "Cl76–Ru81 formed, and Ru81–C92, Ru81–C93, Ru81–C94 and Ru81–C95 parted"}, {"state": "intermediate 5", "is": "a minimum", "energy_eV": 1.97, "lengths_Å": {"Ru81–Si49": 2.45, "C83–Si52": 3.66, "Ru81–C82": 2.23, "Ru81–C83": 2.23, "Ru81–C84": 2.24, "Ru81–C85": 2.22, "Ru81–C86": 2.27, "Si49–Si52": 2.9}, "other_bonds_since_the_reactants": "Si52–Ru81 and Cl76–Ru81 formed, and Ru81–C92, Ru81–C93, Ru81–C94 and Ru81–C95 parted"}, {"state": "intermediate 6", "is": "a minimum", "energy_eV": 1.75, "lengths_Å": {"Ru81–Si49": 2.45, "C83–Si52": 3.4, "Ru81–C82": 2.31, "Ru81–C83": 2.23, "Ru81–C84": 2.22, "Ru81–C85": 2.23, "Ru81–C86": 2.31, "Si49–Si52": 3.01}, "other_bonds_since_the_reactants": "Si52–Ru81 formed, and Ru81–C93 and Ru81–C94 parted"}, {"state": "saddle 5", "is": "a saddle", "energy_eV": 2.06, "lengths_Å": {"Ru81–Si49": 2.44, "C83–Si52": 3.3, "Ru81–C82": 2.72, "Ru81–C83": 2.27, "Ru81–C84": 2.14, "Ru81–C85": 2.27, "Ru81–C86": 2.71, "Si49–Si52": 2.98}, "angles_deg": {"C82–Ru81–Si49": 141, "C83–Ru81–Si49": 127, "C84–Ru81–Si49": 91, "C85–Ru81–Si49": 89, "C86–Ru81–Si49": 118, "Si52–Si49–Ru81": 52, "Ru81–C83–Si52": 48, "Si49–Si52–C83": 84}, "imaginary_wavenumber_per_cm": 130, "bonded_neighbours_Å": {"Si49": "Cl73 2.09, Si48 2.42, Si41 2.43, Ru81 2.44", "Si52": "Cl76 2.09, Si43 2.42, Si44 2.43, Ru81 2.44", "Ru81": "C96 2.13, C84 2.14, C95 2.26, C92 2.27, C85 2.27, C83 2.27, Si49 2.44, Si52 2.44", "C82": "H87 1.08, C86 1.37, C83 1.44", "C83": "H88 1.08, C84 1.42, C82 1.44, Ru81 2.27", "C84": "H89 1.07, C83 1.42, C85 1.42, Ru81 2.14", "C85": "H90 1.08, C84 1.42, C86 1.44, Ru81 2.27", "C86": "H91 1.08, C82 1.37, C85 1.44"}, "loewdin_charges_e": {"Si49": 0.31, "Si52": 0.31, "Ru81": 0.66, "C82": -0.14, "C83": -0.16, "C84": -0.17, "C85": -0.16, "C86": -0.14, "mean of all atoms": 0.04}, "gap_eV": {"r²SCAN+rVV10": 1.44, "HSE06-D3(BJ)": 1.92}, "dipole_e_Å": 0.29, "other_bonds_since_the_reactants": "Ru81–C93 and Ru81–C94 parted"}, {"state": "intermediate 7", "is": "a minimum", "energy_eV": 1.75, "lengths_Å": {"Ru81–Si49": 2.45, "C83–Si52": 3.25, "Ru81–C82": 3.06, "Ru81–C83": 2.34, "Ru81–C84": 2.09, "Ru81–C85": 2.34, "Ru81–C86": 3.06, "Si49–Si52": 3.01}, "other_bonds_since_the_reactants": "Si52–Ru81 formed"}, {"state": "intermediate 8", "is": "a minimum", "energy_eV": 1.76, "lengths_Å": {"Ru81–Si49": 2.44, "C83–Si52": 2.94, "Ru81–C82": 3.07, "Ru81–C83": 2.23, "Ru81–C84": 2.16, "Ru81–C85": 2.93, "Ru81–C86": 3.43, "Si49–Si52": 2.98}, "other_bonds_since_the_reactants": "Si52–Ru81 formed"}, {"state": "saddle 6", "is": "a saddle", "energy_eV": 3.97, "lengths_Å": {"Ru81–Si49": 2.35, "C83–Si52": 1.93, "Ru81–C82": 4.27, "Ru81–C83": 3.33, "Ru81–C84": 3.08, "Ru81–C85": 3.94, "Ru81–C86": 4.59, "Si49–Si52": 3.92}, "angles_deg": {"C82–Ru81–Si49": 131, "C83–Ru81–Si49": 118, "C84–Ru81–Si49": 100, "C85–Ru81–Si49": 107, "C86–Ru81–Si49": 124, "Si52–Si49–Ru81": 33, "Ru81–C83–Si52": 43, "Si49–Si52–C83": 109}, "imaginary_wavenumber_per_cm": 99, "bonded_neighbours_Å": {"Si49": "Cl73 2.10, Si41 2.33, Si48 2.40, Ru81 2.35", "Si52": "C83 1.93, Cl76 2.08, Ru81 2.32, Si43 2.50, Si44 2.80", "Ru81": "C96 2.23, C94 2.25, C95 2.25, C93 2.28, C92 2.30, Si52 2.32, Si49 2.35, Si44 2.83", "C82": "H87 1.08, C86 1.37, C83 1.47", "C83": "H88 1.10, C82 1.47, C84 1.49, Si52 1.93", "C84": "H89 1.08, C85 1.36, C83 1.49", "C85": "H90 1.08, C84 1.36, C86 1.43", "C86": "H91 1.08, C82 1.37, C85 1.43"}, "loewdin_charges_e": {"Si49": 0.21, "Si52": 0.59, "Ru81": 0.44, "C82": -0.1, "C83": -0.35, "C84": -0.13, "C85": -0.13, "C86": -0.14, "mean of all atoms": 0.04}, "gap_eV": {"r²SCAN+rVV10": 0.55, "HSE06-D3(BJ)": 1.01}, "dipole_e_Å": 0.21, "other_bonds_since_the_reactants": "Si44–Ru81 formed"}, {"state": "the path's end", "is": "a minimum", "energy_eV": 2.41, "lengths_Å": {"Ru81–Si49": 2.72, "C83–Si52": 1.95, "Ru81–C82": 4.36, "Ru81–C83": 3.73, "Ru81–C84": 4.22, "Ru81–C85": 4.98, "Ru81–C86": 5.06, "Si49–Si52": 2.98}, "bonded_neighbours_Å": {"Si49": "Cl73 2.09, Si41 2.31, Si48 2.49, Ru81 2.72", "Si52": "C83 1.95, Cl76 2.12, Si43 2.49, Si44 2.66, Ru81 2.55", "Ru81": "C94 2.22, C95 2.23, C93 2.26, C96 2.26, C92 2.29, Si53 2.43, Si52 2.55, Si50 2.55, Si44 2.68, Si49 2.72", "C82": "H87 1.08, C86 1.35, C83 1.49", "C83": "H88 1.10, C84 1.48, C82 1.49, Si52 1.95", "C84": "H89 1.08, C85 1.35, C83 1.48", "C85": "H90 1.08, C84 1.35, C86 1.45", "C86": "H91 1.08, C82 1.35, C85 1.45"}, "loewdin_charges_e": {"Si49": 0.27, "Si52": 0.51, "Ru81": 0.51, "C82": -0.15, "C83": -0.35, "C84": -0.14, "C85": -0.14, "C86": -0.15, "mean of all atoms": 0.04}, "gap_eV": {"r²SCAN+rVV10": 1.16, "HSE06-D3(BJ)": 1.64}, "dipole_e_Å": 0.07, "other_bonds_since_the_reactants": "Si44–Ru81, Si50–Ru81, Si52–Ru81 and Si53–Ru81 formed, and Si50–Si53 parted"}], "vibrations_at_its_top": {"method": "r²SCAN+rVV10, harmonic, with imaginary wavenumbers written as negative", "moving_atoms": "C10H10RuSi3", "zero_point_energy_less_the_reactants_eV": 0.01, "wavenumbers_per_cm": [3290, 3279, 3270, 3262, 3235, 3234, 3209, 3192, 3183, 2972, 1539, 1480, 1443, 1426, 1409, 1400, 1376, 1303, 1277, 1184, 1156, 1130, 1098, 1096, 1078, 1053, 1047, 1031, 1011, 965, 960, 951, 949, 933, 913, 902, 856, 848, 845, 839, 832, 826, 767, 737, 662, 582, 567, 565, 438, 409, 390, 381, 361, 353, 346, 336, 329, 316, 288, 263, 231, 207, 193, 187, 168, 163, 118, 112, 102, 78, 65, -117]}, "positions_Å": {"saddle 6": "Si41 4.11 6.83 13.60; Si43 4.18 1.32 13.92; Si44 6.44 4.28 14.07; Si48 1.54 3.99 13.76; Si49 3.13 5.26 15.03; Si52 5.54 2.27 15.80; Cl73 1.69 6.27 16.18; Cl76 7.60 2.21 16.10; Ru81 4.83 4.39 16.39; C82 5.18 0.67 18.44; C83 4.72 1.15 17.14; C84 3.44 1.86 17.46; C85 3.19 1.74 18.79; C86 4.24 0.97 19.39; H87 6.08 0.08 18.58; H88 4.55 0.24 16.53; H89 2.77 2.30 16.73; H90 2.32 2.12 19.30; H91 4.29 0.68 20.43; C92 6.34 4.65 18.11; C93 5.23 3.96 18.59; C94 4.07 4.80 18.47; C95 4.49 6.02 17.91; C96 5.89 5.92 17.63; H97 7.35 4.28 18.07; H98 5.27 2.97 19.02; H99 3.06 4.55 18.75; H100 3.86 6.86 17.69; H101 6.52 6.72 17.29", "the path's end": "Si41 4.01 6.84 13.50; Si43 4.13 1.50 13.91; Si44 6.65 4.24 13.68; Si48 1.61 4.00 13.92; Si49 3.42 5.26 15.08; Si52 5.27 2.97 15.57; Cl73 2.27 6.00 16.66; Cl76 7.07 1.88 15.81; Ru81 5.97 5.39 16.01; C82 5.17 1.82 18.40; C83 4.43 2.17 17.14; C84 3.14 2.70 17.63; C85 3.10 2.61 18.98; C86 4.35 2.04 19.45; H87 6.14 1.36 18.41; H88 4.25 1.19 16.68; H89 2.36 3.09 17.00; H90 2.26 2.89 19.61; H91 4.57 1.82 20.48; C92 7.49 5.77 17.68; C93 6.76 4.60 17.98; C94 5.39 4.96 18.11; C95 5.27 6.36 17.88; C96 6.58 6.86 17.62; H97 8.56 5.86 17.58; H98 7.17 3.61 18.10; H99 4.56 4.32 18.36; H100 4.37 6.94 17.91; H101 6.85 7.89 17.44"}, "notes_on_the_results": {"doubts": ["Si49–Si52 parted between intermediate 5 and intermediate 6, where no saddle was located, so the saddles given are those of other parts of the step.", "Ru81–C85 parted between intermediate 7 and intermediate 8, where no saddle was located, so the saddles given are those of other parts of the step.", "By intermediate 3, Si52–Cl76 parted too. The energies include that.", "By the path's end, Si50–Si53 parted too. The energies include that."]}}, {"sort": "scission of its Ru–C₅H₅ bond", "equation": "RuCp₂ → Ru(C₅H₅)* + C₅H₅*, opening one of the face's Si–Si bonds (path 2 of 2)", "reacting_bonds": {"where_the_path's_search_began": "with the molecule's Ru brought to a Si atom bonded to one Cl and three Si, and its C to a Si atom bonded to one Cl and three Si, across the bond between those", "bonds_to_form": ["Ru81–Si49", "C83–Si52"], "bonds_to_break": ["Ru81–C82", "Ru81–C83", "Ru81–C84", "Ru81–C85", "Ru81–C86", "Si49–Si52"]}, "outcome": "Two saddles were found on the path.", "values": [{"quantity": "barrier, from the bound molecule to the highest saddle", "eV": {"r²SCAN+rVV10": 3.78, "HSE06-D3(BJ)": 3.66, "optB88-vdW": 3.48, "rev-vdW-DF2": 3.55}, "agreement": "The slab's 4 methods with dispersion span 0.30 eV, or 8% of r²SCAN+rVV10's value."}, {"quantity": "energy of the highest saddle, from the reactants apart", "eV": {"r²SCAN+rVV10": 3.2, "HSE06-D3(BJ)": 3.08, "optB88-vdW": 2.79, "rev-vdW-DF2": 3.06}, "agreement": "The slab's 4 methods with dispersion agree on the sign, and span 0.41 eV, or 13% of r²SCAN+rVV10's value."}, {"quantity": "reaction energy with all the products on the surface, from the reactants apart", "eV": {"r²SCAN+rVV10": 2.97, "HSE06-D3(BJ)": 2.9, "optB88-vdW": 2.57, "rev-vdW-DF2": 2.82}, "agreement": "The slab's 4 methods with dispersion agree on the sign, and span 0.40 eV, or 13% of r²SCAN+rVV10's value."}], "notes": ["Where two minima follow each other on the path, the saddle between them wasn't located. They can differ in conformation or in bonding.", "HSE06-D3(BJ)'s values are less sure, since the program warned of saddle 2 (dispersion reference change)."], "states": [{"state": "saddle 2", "is": "a saddle", "energy_eV": 3.2, "lengths_Å": {"Ru81–Si49": 3.04, "C83–Si52": 1.95, "Ru81–C82": 4.86, "Ru81–C83": 3.7, "Ru81–C84": 3.13, "Ru81–C85": 4.12, "Ru81–C86": 5.04, "Si49–Si52": 3.11}, "angles_deg": {"C82–Ru81–Si49": 71, "C83–Ru81–Si49": 59, "C84–Ru81–Si49": 73, "C85–Ru81–Si49": 88, "C86–Ru81–Si49": 83, "Si52–Si49–Ru81": 100, "Ru81–C83–Si52": 109, "Si49–Si52–C83": 79}, "imaginary_wavenumber_per_cm": 70, "bonded_neighbours_Å": {"Si49": "Cl73 2.19, Si48 2.34, Si41 2.37", "Si52": "C83 1.95, Cl76 2.13, Si43 2.39, Si44 2.39", "Ru81": "C96 2.10, C92 2.11, C95 2.11, C93 2.12, C94 2.14, Cl73 2.41, Cl80 2.54", "C82": "H87 1.08, C86 1.36, C83 1.48", "C83": "H88 1.09, C82 1.48, C84 1.49, Si52 1.95", "C84": "H89 1.08, C85 1.36, C83 1.49", "C85": "H90 1.08, C84 1.36, C86 1.44", "C86": "H91 1.08, C82 1.36, C85 1.44"}, "loewdin_charges_e": {"Si49": 0.01, "Si52": 0.57, "Ru81": 0.57, "C82": -0.14, "C83": -0.32, "C84": -0.15, "C85": -0.14, "C86": -0.12, "mean of all atoms": 0.04}, "gap_eV": {"r²SCAN+rVV10": 1.18, "HSE06-D3(BJ)": 1.68}, "dipole_e_Å": 0.14, "other_bonds_since_the_reactants": "Cl73–Ru81 and Cl80–Ru81 formed"}, {"state": "the path's end", "is": "a minimum", "energy_eV": 2.97, "lengths_Å": {"Ru81–Si49": 2.47, "C83–Si52": 1.92, "Ru81–C82": 5.05, "Ru81–C83": 3.81, "Ru81–C84": 3.38, "Ru81–C85": 4.45, "Ru81–C86": 5.33, "Si49–Si52": 3.69}, "bonded_neighbours_Å": {"Si49": "Cl73 2.18, Si48 2.37, Si41 2.41, Ru81 2.47", "Si52": "C83 1.92, Cl76 2.10, Si43 2.36, Si44 2.42", "Ru81": "C92 2.12, C93 2.13, C96 2.15, C94 2.15, C95 2.18, Cl73 2.42, Cl80 2.54, Si49 2.47", "C82": "H87 1.08, C86 1.35, C83 1.49", "C83": "H88 1.09, C84 1.48, C82 1.49, Si52 1.92", "C84": "H89 1.08, C85 1.35, C83 1.48", "C85": "H90 1.08, C84 1.35, C86 1.44", "C86": "H91 1.08, C82 1.35, C85 1.44"}, "loewdin_charges_e": {"Si49": 0.06, "Si52": 0.62, "Ru81": 0.51, "C82": -0.15, "C83": -0.33, "C84": -0.14, "C85": -0.14, "C86": -0.12, "mean of all atoms": 0.04}, "gap_eV": {"r²SCAN+rVV10": 1.01, "HSE06-D3(BJ)": 1.62}, "dipole_e_Å": 0.01, "other_bonds_since_the_reactants": "Cl73–Ru81 and Cl80–Ru81 formed"}]}], "rates": {"about": "Rates are by transition-state theory, from each named method's energies on r²SCAN+rVV10's structures, with a value for each temperature. The spread is the range of the methods' logarithms. rev-vdW-DF2 and optB88-vdW are close kin, so their agreement shows little. Gases are ideal, with their translation, rigid rotation, symmetry number and spin. Calculated vibrations are r²SCAN+rVV10's harmonic ones, of the whole molecule and of the surface's light atoms that it engages. A small imaginary one counts as real, and any under 50 cm⁻¹ is raised to that. Estimated vibrations come from a rule of ours, which turns a gas's rigid motions into soft vibrations and is fitted to calculated ones, so their prefactors are only typical ones. On 919 calculated states, most of them outside that fit, it misses the free energy's thermal part by 12% on average (about 13-fold in a rate at 280 °C), and by far more with bulky ligands, so it's shifted to match a like calculated state where there is one. Every site is taken to cover 0.2 nm², to match the calculated one, to ignore its neighbours and to trap each molecule that strikes it while it's empty. Desorption follows from that by detailed balance. “At once” marks a constant over kT/h, about 10¹³ s⁻¹, where this theory fails and no spread is given. A reaction's rate is how fast an unreacted site is converted for good, if that were its only reaction. A product can fall back until its by-product leaves, or until a further step uses it up, which is assumed to take a second. Only the time that a site spends unreacted is counted, so a rate can exceed that step's. The rate includes the wait for a molecule, so it can't exceed the collisions, and methods that all reach that limit may still differ on the barrier. Tunnelling, other conformers and a weakly bound molecule's free gliding are left out, so the spread isn't the whole error. These are single steps on an ideal face, and not rates of growth.", "celsius": [150, 250, 350, 450], "gas_pressure_Pa": 10, "log10_collisions_with_a_site_per_second": [4.2, 4.2, 4.1, 4.1], "the_whole_molecule": {"vibrations": "calculated", "entropy_of_adsorption_J_per_mol_K_at_250_C_and_1_bar": -162, "desorption": {"log10_prefactor_per_second_at_250_C": 16.4, "arrhenius_activation_energy_eV_at_250_C": {"r²SCAN+rVV10": 0.46, "rev-vdW-DF2": 0.38, "optB88-vdW": 0.56, "HSE06-D3(BJ)": 0.46}, "log10_rate_constant_per_second": {"r²SCAN+rVV10": [10.9, 12.0, 12.7, "at once"], "rev-vdW-DF2": [11.9, 12.8, "at once", "at once"], "optB88-vdW": [9.7, 11.0, 11.9, 12.5], "HSE06-D3(BJ)": [11.0, 12.1, 12.7, "at once"], "spread": [2.2, 1.8, null, null]}}, "log10_share_of_sites_taken_if_it_did_not_react": {"r²SCAN+rVV10": [-6.7, -7.8, -8.6, -9.1], "rev-vdW-DF2": [-7.7, -8.6, -9.2, -9.6], "optB88-vdW": [-5.5, -6.8, -7.7, -8.4], "HSE06-D3(BJ)": [-6.8, -7.9, -8.6, -9.1], "spread": [2.2, 1.8, 1.5, 1.2]}}, "reactions": [{"equation": "RuCp₂ → Ru(C₅H₅)* + C₅H₅*, opening one of the face's Si–Si bonds (path 1 of 2)", "note": "By r²SCAN+rVV10 at 450 °C its product mostly falls back, so its rate rests on the assumed further step, and would be higher if that is quicker.", "vibrations": "calculated", "over_its_transition_state_from_the_bound_molecule": {"log10_prefactor_per_second_at_250_C": 11.7, "arrhenius_activation_energy_eV_at_250_C": {"r²SCAN+rVV10": 4.54, "rev-vdW-DF2": 4.25, "optB88-vdW": 4.23, "HSE06-D3(BJ)": 4.66}, "log10_rate_constant_per_second": {"r²SCAN+rVV10": [-42.3, -32.0, -25.0, -19.9], "rev-vdW-DF2": [-38.9, -29.2, -22.7, -17.9], "optB88-vdW": [-38.6, -29.0, -22.4, -17.7], "HSE06-D3(BJ)": [-43.8, -33.2, -26.0, -20.8], "spread": [5.2, 4.2, 3.6, 3.1]}}, "log10_reverse_rate_constant_per_second": {"r²SCAN+rVV10": [-6.2, -2.6, -0.2, 1.5], "rev-vdW-DF2": [-5.9, -2.4, 0.0, 1.7], "optB88-vdW": [-4.8, -1.5, 0.7, 2.4], "HSE06-D3(BJ)": [-7.3, -3.5, -1.0, 0.9], "spread": [2.5, 2.0, 1.7, 1.5]}, "log10_rate_of_first_reaching_its_product_per_site_per_second": {"r²SCAN+rVV10": [-49.1, -39.8, -33.6, -29.0], "rev-vdW-DF2": [-46.6, -37.9, -31.9, -27.6], "optB88-vdW": [-44.1, -35.8, -30.2, -26.1], "HSE06-D3(BJ)": [-50.6, -41.1, -34.6, -29.9], "spread": [6.5, 5.3, 4.4, 3.8]}, "log10_rate_per_site_per_second_if_it_were_the_only_reaction": {"r²SCAN+rVV10": [-49.1, -39.8, -33.8, -30.5], "rev-vdW-DF2": [-46.6, -37.9, -32.2, -29.3], "optB88-vdW": [-44.1, -35.8, -31.0, -28.4], "HSE06-D3(BJ)": [-50.6, -41.1, -34.6, -30.8], "spread": [6.5, 5.3, 3.6, 2.4]}}, {"equation": "RuCp₂ → Ru(C₅H₅)* + C₅H₅*, opening one of the face's Si–Si bonds (path 2 of 2)", "note": "By r²SCAN+rVV10 at 150 °C its product mostly falls back, so its rate rests on the assumed further step, and would be higher if that is quicker.", "vibrations": "calculated and estimated", "over_its_transition_state_from_the_bound_molecule": {"log10_prefactor_per_second_at_250_C": 11.7, "log10_rate_constant_per_second": {"r²SCAN+rVV10": [-33.2, -24.6, -18.8, -14.6], "rev-vdW-DF2": [-30.5, -22.5, -17.0, -13.0], "optB88-vdW": [-29.6, -21.7, -16.3, -12.5], "HSE06-D3(BJ)": [-31.8, -23.5, -17.8, -13.7], "spread": [3.6, 2.9, 2.5, 2.1]}}, "log10_rate_per_site_per_second_if_it_were_the_only_reaction": {"r²SCAN+rVV10": [-49.6, -42.7, -37.9, -34.5], "rev-vdW-DF2": [-47.8, -41.2, -36.7, -33.4], "optB88-vdW": [-44.8, -38.8, -34.7, -31.7], "HSE06-D3(BJ)": [-48.7, -41.9, -37.3, -33.9], "spread": [4.8, 3.9, 3.2, 2.8]}}]}, "run_times": ["placing of the adsorbate's starts, by geometry alone: 3 s on 4 vCPUs (Intel Xeon).", "relaxations with a learned potential, and not DFT, 2 runs (101 atoms): 2 to 39 s each on one shared H100.", "anneals by molecular dynamics, and relaxations with a learned potential, and not DFT, 3 runs (101 atoms): 31 to 52 s each on one shared H100.", "search for poses with the learned potential PET-MAD-S 1.6.0 and D3 (101 atoms): 810 s on 16 vCPUs (Intel Xeon).", "r²SCAN+rVV10 relaxation, with the learned potential PET-MAD choosing the steps, 10 runs (80 to 101 atoms): 31 to 372 s each on 16 vCPUs (AMD EPYC, Intel Xeon).", "r²SCAN+rVV10 single point, with a search for lower electronic states, 27 runs (80 to 101 atoms): 63 to 1,039 s each on 16 vCPUs (AMD EPYC, Intel Xeon).", "r²SCAN+rVV10 relaxation of a molecule in the DFT code, with the learned potential PET-MAD choosing the steps (21 atoms): 41 s on 8 vCPUs (AMD EPYC).", "r²SCAN+rVV10 single point of a molecule in the DFT code, with a search for lower electronic states (21 atoms): 45 s on 8 vCPUs (AMD EPYC).", "search for the step's paths with the learned potential PET-MAD and D3(BJ) (101 atoms): 5,939 s on 16 vCPUs (Intel Xeon).", "first guesses at the step's saddles with the learned potential PET-MAD and D3(BJ) (101 atoms): 276 s on 16 vCPUs (Intel Xeon).", "searches for saddles and their ends with a learned potential, and not DFT, 3 runs (101 atoms): 31 to 597 s each on one shared H100.", "turning groups about their bonds, with no energies: 3 s on 4 vCPUs (AMD EPYC).", "checks of the proposed structures with the learned potential PET-MAD and D3(BJ) (101 atoms): 244 s on 8 vCPUs (AMD EPYC).", "r²SCAN+rVV10 search for saddles and their ends in the DFT code, with the learned potential PET-MAD choosing the steps, 2 runs (101 atoms): 4,297 to 8,888 s each on 32 vCPUs (Intel Xeon).", "rev-vdW-DF2 single point of a molecule in the DFT code, with a search for lower electronic states (21 atoms): 24 s on 8 vCPUs (AMD EPYC).", "optB88-vdW single point of a molecule in the DFT code, with a search for lower electronic states (21 atoms): 22 s on 8 vCPUs (AMD EPYC).", "HSE06-D3(BJ) single point of a molecule in the DFT code, with a search for lower electronic states (21 atoms): 8 s on one H200.", "rev-vdW-DF2 single point, with a search for lower electronic states, 2 runs (80 to 101 atoms): 68 to 107 s each on 16 vCPUs (AMD EPYC).", "optB88-vdW single point, with a search for lower electronic states, 2 runs (80 to 101 atoms): 48 to 132 s each on 16 vCPUs (AMD EPYC, Intel Xeon).", "HSE06-D3(BJ) single point, with a search for lower electronic states, 2 runs (80 to 101 atoms): 239 to 364 s each on 16 vCPUs (AMD EPYC).", "rev-vdW-DF2 single points on 4 structures in the DFT code, with a search for lower electronic states (101 atoms): 255 s on 16 vCPUs (AMD EPYC).", "optB88-vdW single points on 4 structures in the DFT code, with a search for lower electronic states (101 atoms): 344 s on 16 vCPUs (AMD EPYC).", "HSE06-D3(BJ) single points on 4 structures in the DFT code, with a search for lower electronic states (101 atoms): 4,043 s on 16 vCPUs (Intel Xeon).", "r²SCAN+rVV10 search for saddles and their ends in the DFT code, with the learned potential PET-MAD choosing the steps, 2 runs (101 atoms): 3,402 to 4,997 s each on 16 vCPUs (AMD EPYC, Intel Xeon).", "rev-vdW-DF2 single points on 8 structures in the DFT code, with a search for lower electronic states (101 atoms): 1,622 s on 16 vCPUs (Intel Xeon).", "optB88-vdW single points on 8 structures in the DFT code, with a search for lower electronic states (101 atoms): 2,323 s on 16 vCPUs (Intel Xeon).", "HSE06-D3(BJ) single points on 8 structures in the DFT code, with a search for lower electronic states (101 atoms): 13,022 s on 16 vCPUs (Intel Xeon).", "r²SCAN+rVV10 force constants by finite differences in the DFT code, 8 runs (80 to 101 atoms): 380 to 3,671 s each on 16 vCPUs (AMD EPYC, Intel Xeon).", "r²SCAN+rVV10 force constants by finite differences in the DFT code (21 atoms): 1,027 s on 8 vCPUs (AMD EPYC)."]}